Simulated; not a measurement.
{"formula": "BaMnSi2S6", "space_group": "C2/c", "property": "altermagnetism and spin splitting", "method": {"name": "r²SCAN", "program": "dft", "known_error": "Its classing of a given order agreed with a second analysis for all 137 antiferromagnets in our tests, so it is as sure as the calculated order and structure."}, "notes": ["These values belong to the calculated collinear order, which may well not be the real one, and another order would have others.", "The remaining notes are on the crystal's structure and ground state.", "r²SCAN can choose the wrong magnetic order, or give one to a crystal that really has none."], "caution": "The crystal's structure or ground state is in some doubt; see the notes after the results.", "structure": {"cell": {"a": 12.43, "b": 11.466, "c": 6.672, "beta": 107.33}, "sites": [["Ba", "4e", 0, 0.1928, 0.25], ["Mn", "4e", 0, 0.607, 0.25], ["Si", "8f", 0.2181, 0.0903, 0.7738], ["S", "8f", 0.1071, 0.4285, 0.1364], ["S", "8f", 0.1383, 0.0276, 0.0062], ["S", "8f", 0.1583, 0.2586, 0.696]], "relaxed_in": "r²SCAN", "starting_structure": "a calculated one from the Alexandria database"}, "values": {"is_altermagnet": false, "largest_spin_moment_within_a_sphere_μB": 4.37}, "ground_state": {"method": "r²SCAN", "program": "dft", "energy_above_hull_meV_per_atom": 73, "magnetic_order": "antiferromagnetic"}, "notes_on_the_results": {"notes": ["In the calculated order, spins are opposed in all of the Mn–Mn pairs at 4.14 Å. The real crystal's pattern can be another.", "It isn't an altermagnet, since a translation takes one spin's atoms to the other's, which makes the two spins' bands the same at every k-point. None of the orders that were searched is one.", "The remaining notes are on the crystal's structure and ground state.", "Without a U, the gap in r²SCAN of a compound with moments on an open d shell can be several times too narrow."]}}